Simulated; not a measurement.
{"formula": "LaGaSi", "space_group": "P6_3/mmc", "property": "Bader charges", "method": {"name": "r²SCAN, with Bader's analysis of the density", "program": "our DFT code", "known_error": "In our tests on over 100 crystals, our DFT code's and VASP's mean charges of an element differed by 0.01 e in the median, and by about 0.3 e at most, in perchlorates, where our DFT code's match a calculation with all the electrons."}, "notes": ["A Bader charge is not an oxidation state: in a salt it's usually smaller, and in an alloy it also counts how the atoms share the space.", "Our own script averages the atoms' charges, and gives any maximum of the density on a bond between two like atoms of a non-metal or metalloid to those atoms.", "Electrons between the atoms, as in an electride, count as an atom's unless the density has a maximum there."], "caution": "The crystal's structure or ground state is in some doubt; see the notes after the results.", "values": {"mean_charges_e": {"La": 1.38, "Ga": -0.51, "Si": -0.87}, "mean_basin_volumes_Å3": {"La": 23.5, "Ga": 20.5, "Si": 23.4}}, "structure": {"cell": {"a": 4.169, "c": 17.926}, "sites": [["La", "2a", 0, 0, 0], ["La", "2b", 0, 0, 0.25], ["Ga", "4f", "1/3", "2/3", 0.1288], ["Si", "4f", "1/3", "2/3", 0.6215]], "relaxed_in": "r²SCAN", "starting_structure": "a calculated one from the Alexandria database"}, "ground_state": {"method": "r²SCAN", "program": "our DFT code", "energy_above_hull_meV_per_atom": 11, "magnetic_order": "none"}, "notes_on_the_results": {"notes": ["The remaining notes are on the crystal's structure and ground state.", "The crystal lies 11 meV per atom above another structure of this formula, one from the Materials Project in space group I4_1md."]}, "run_times": {"this_property": ["Our DFT code, r²SCAN single point with Bader charges (12 atoms, 432 k-points): 24 s on 4 vCPUs (Intel Xeon)."]}}